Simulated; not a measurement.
{"material": "amorphous In₀.₈Mg₀.₂O₁.₄ on monolayer WSe₂", "family": "amorphous insulators on monolayer channels", "design": {"channel": "WSe2", "host": "In", "guest": "Mg", "share": 0.2, "nitrogen": 0}, "what": "one periodic stack of amorphous In₀.₈Mg₀.₂O₁.₄ and monolayer WSe₂, with two interfaces", "formula": "In48Mg12W12H8O88Se24", "method": "A stack is periodic, with one perfect trigonal prismatic sheet of 12 formula units between the two faces of a film of the insulator. The film was melted and quenched alone by the learned potential PET-MAD, with every mass set to 25 u, and four hydrogens on each face, which extra anions balance (two H₂O in an oxide). Restraints kept it within 21 Å, the anions apart, and each hydrogen on an anion near its face. That potential, with D3's dispersion, laid the sheet on the film and set the stack's height. Then r²SCAN+rVV10 relaxed its atoms for up to about eight steps at Γ, and r²SCAN at one other k-point lined up the sheet and the film's middle by the potentials at their atoms. The insulator's edges are medians over 6 cells of the glass alone, which PET-MAD quenched and r²SCAN relaxed. They are from PBE0 with 1/ε∞ of exact exchange, in one snapshot of PET-MAD's zero-point and 300 K vibrations. The sheet is cut from the 2H crystal, as r²SCAN+rVV10 relaxes that. Its edges are the free sheet's in HSE06, each moved as spin–orbit coupling moves r²SCAN's. The code is our DFT code, but for the crystal, the spin–orbit shifts and the glass's ε∞, which are VASP's.", "check_against_measurements": {"summary": "This method failed its check, against 20 barriers for holes by photoemission on MoS₂ and WS₂ of one or more layers. A change of insulator was 1.31 eV off (root mean square), where 0.5 was allowed and predicting no change gives 1.28. The values were 1.0 eV off, and the worst, one each of TiO₂ and ZnO, 2.5 eV. Three changes of channel on silica were 0.95 eV off, against 0.57. Six conduction edges by internal photoemission were from 0.4 eV too low to 1.4 eV too high. These figures are from before hydrogen was tethered to the anions in the melt. The channel's gap, which the barrier for electrons subtracts, is unchecked, as are the density, the permittivity and the bonds.", "properties": {}}, "caveats": ["The barriers rest on the dipoles of the film's faces, which the potential and the assumed amount of hydrogen set, and the standard errors leave that out. The potential feels no long-range field, and nothing keeps a film unpolarised. So a stack's barriers are for the film's middle, between faces whose own can differ by 2 eV. An insulator that is grown on a sheet may meet it quite differently, and its screening of the sheet's gap isn't included.", "A stack has a gap if r²SCAN gives it over 0.3 eV at its one k-point. The others are averaged in, and the mean is unsound if they are the majority.", "By our own rule, a cell is partly crystallised if its cations' strongest Bragg peak is over half a perfect crystal's. Glassy ones have 0.15 to 0.4 of it, and some lie between.", "The hybrid's gaps of these glasses can miss those of real films by about 2 eV either way. Silica's is 9.9 eV against a measured 8.9 (Afanas'ev and Stesmans, 2000).", "The quick quench leaves defects in some films, such as molecules of water, or silicon with under four anions."], "this_stack": {"electron_barrier_ev": -0.952, "hole_barrier_ev": 2.021, "r2scan_gap_at_one_k_point_ev": 1.172}, "mean_of_all_stacks": {"electron_barrier_ev": -1.091, "hole_barrier_ev": 2.159, "percent_with_a_gap": 100.0}, "partly_crystallised": false, "strongest_bragg_peak_of_the_cations": 0.291, "closest_pair_across_without_hydrogen": {"atoms": "Se–O", "angstrom": 2.92}, "hydrogens_on_no_anion": 0, "oxygens_with_two_or_more_hydrogens": 0, "quench_ps": 15.6, "structure_from_learned_potential": {"lattice_angstrom": [[11.424, 0.0, 0.0], [-5.712, 9.894, 0.0], [0.0, 0.0, 27.195]], "sites_fractional": [["W", 0.1592, 0.6585, 0.055], ["Se", 0.8247, 0.3226, 0.9946], ["Se", 0.8256, 0.323, 0.1163], ["W", 0.3253, 0.9899, 0.0545], ["Se", 0.9925, 0.6556, 0.9933], ["Se", 0.9923, 0.6575, 0.116], ["W", 0.1595, 0.1566, 0.0548], ["Se", 0.8255, 0.8225, 0.9927], ["Se", 0.8262, 0.824, 0.1153], ["W", 0.3293, 0.4908, 0.0555], ["Se", 0.9941, 0.1583, 0.9935], ["Se", 0.9917, 0.1554, 0.1156], ["W", 0.4936, 0.8237, 0.0546], ["Se", 0.1632, 0.4922, 0.9957], ["Se", 0.1593, 0.4906, 0.1155], ["W", 0.4922, 0.3233, 0.055], ["Se", 0.1596, 0.9904, 0.9931], ["Se", 0.1581, 0.9886, 0.1153], ["W", 0.6593, 0.6569, 0.0545], ["Se", 0.3267, 0.3239, 0.9937], ["Se", 0.3256, 0.3225, 0.1165], ["W", 0.8266, 0.9902, 0.0538], ["Se", 0.4929, 0.6566, 0.9934], ["Se", 0.4945, 0.6589, 0.1163], ["W", 0.659, 0.1562, 0.055], ["Se", 0.3265, 0.8236, 0.9935], ["Se", 0.3264, 0.8238, 0.1155], ["W", 0.8258, 0.4902, 0.055], ["Se", 0.493, 0.157, 0.9937], ["Se", 0.4919, 0.1556, 0.116], ["W", 0.9922, 0.8229, 0.054], ["Se", 0.6591, 0.4893, 0.9938], ["Se", 0.6591, 0.4905, 0.116], ["W", 0.9919, 0.3226, 0.0552], ["Se", 0.6591, 0.9906, 0.993], ["Se", 0.6609, 0.9898, 0.1151], ["O", 0.8464, 0.9904, 0.7445], ["O", 0.041, 0.4048, 0.6014], ["Mg", 0.0612, 0.5288, 0.8568], ["In", 0.3807, 0.7302, 0.5723], ["O", 0.4151, 0.7387, 0.3091], ["In", 0.0851, 0.0864, 0.3564], ["O", 0.6807, 0.1607, 0.8582], ["O", 0.9945, 0.3788, 0.9052], ["O", 0.5577, 0.7125, 0.5686], ["O", 0.3311, 0.3255, 0.8316], ["In", 0.8221, 0.6268, 0.5372], ["O", 0.5859, 0.5696, 0.7438], ["Mg", 0.5807, 0.4759, 0.3222], ["O", 0.1292, 0.7155, 0.2364], ["In", 0.9936, 0.5514, 0.2819], ["O", 0.3325, 0.5604, 0.7317], ["O", 0.338, 0.0083, 0.4875], ["In", 0.1931, 0.376, 0.7747], ["O", 0.3913, 0.0383, 0.7741], ["O", 0.2796, 0.2809, 0.7364], ["O", 0.8097, 0.7526, 0.6936], ["In", 0.1732, 0.8105, 0.5187], ["In", 0.2391, 0.9696, 0.421], ["In", 0.7375, 0.5437, 0.6968], ["Mg", 0.425, 0.4715, 0.6945], ["In", 0.5033, 0.557, 0.5178], ["Mg", 0.1777, 0.471, 0.6656], ["O", 0.8347, 0.5397, 0.7619], ["In", 0.686, 0.7894, 0.7428], ["O", 0.6423, 0.2058, 0.4644], ["In", 0.664, 0.9833, 0.6399], ["Mg", 0.6756, 0.7192, 0.627], ["O", 0.7567, 0.3463, 0.5758], ["In", 0.1473, 0.8971, 0.2672], ["O", 0.0507, 0.6929, 0.8412], ["O", 0.5873, 0.4701, 0.401], ["O", 0.4038, 0.295, 0.4701], ["O", 0.279, 0.843, 0.5828], ["In", 0.2374, 0.532, 0.4705], ["O", 0.801, 0.5405, 0.2964], ["O", 0.4383, 0.1579, 0.5693], ["O", 0.0871, 0.0439, 0.4294], ["In", 0.8853, 0.2197, 0.8565], ["In", 0.3668, 0.3416, 0.3988], ["O", 0.4601, 0.6249, 0.4496], ["O", 0.3697, 0.8466, 0.8449], ["O", 0.6771, 0.3395, 0.6739], ["O", 0.4782, 0.9776, 0.6756], ["In", 0.9627, 0.9972, 0.8059], ["O", 0.6044, 0.9583, 0.4795], ["O", 0.3139, 0.7367, 0.4965], ["O", 0.5826, 0.7907, 0.674], ["O", 0.8402, 0.722, 0.6004], ["O", 0.0997, 0.2648, 0.2289], ["In", 0.8609, 0.6577, 0.8253], ["O", 0.5317, 0.3018, 0.7774], ["In", 0.8607, 0.3572, 0.6416], ["In", 0.534, 0.473, 0.8114], ["In", 0.018, 0.5467, 0.7447], ["O", 0.8016, 0.9404, 0.6005], ["In", 0.4495, 0.0827, 0.3352], ["O", 0.0044, 0.9269, 0.306], ["O", 0.8777, 0.3358, 0.2701], ["Mg", 0.1825, 0.3615, 0.5793], ["O", 0.5333, 0.8386, 0.7697], ["O", 0.0799, 0.7931, 0.4507], ["In", 0.8674, 0.7307, 0.3284], ["In", 0.2518, 0.7193, 0.3522], ["O", 0.8088, 0.1669, 0.6649], ["O", 0.369, 0.8998, 0.3928], ["O", 0.141, 0.5138, 0.3166], ["In", 0.3254, 0.9944, 0.633], ["In", 0.0356, 0.192, 0.4695], ["In", 0.7388, 0.3222, 0.3237], ["O", 0.0168, 0.6347, 0.5559], ["O", 0.663, 0.6856, 0.3287], ["O", 0.8989, 0.046, 0.8764], ["O", 0.6308, 0.8649, 0.3952], ["O", 0.9105, 0.1736, 0.4082], ["O", 0.2065, 0.5078, 0.831], ["O", 0.1485, 0.5854, 0.412], ["O", 0.0076, 0.206, 0.7999], ["O", 0.1445, 0.0015, 0.8039], ["O", 0.8834, 0.4232, 0.3774], ["O", 0.3098, 0.5141, 0.5399], ["In", 0.7028, 0.8926, 0.531], ["O", 0.6877, 0.1673, 0.7597], ["In", 0.7127, 0.3347, 0.8103], ["Mg", 0.2315, 0.206, 0.6696], ["O", 0.0664, 0.2402, 0.3257], ["In", 0.2767, 0.1385, 0.5221], ["O", 0.6954, 0.4853, 0.8533], ["In", 0.2372, 0.4155, 0.2841], ["O", 0.062, 0.7161, 0.3379], ["O", 0.3947, 0.1834, 0.6651], ["In", 0.9774, 0.8672, 0.6516], ["Mg", 0.3205, 0.1733, 0.7854], ["O", 0.384, 0.4157, 0.3263], ["In", 0.6236, 0.8504, 0.3193], ["O", 0.6094, 0.46, 0.5361], ["In", 0.8741, 0.1822, 0.7365], ["O", 0.6447, 0.1161, 0.3499], ["O", 0.0438, 0.382, 0.7203], ["O", 0.2943, 0.1214, 0.3666], ["O", 0.2718, 0.6582, 0.6412], ["O", 0.1969, 0.3546, 0.4217], ["O", 0.1897, 0.0731, 0.2302], ["O", 0.0885, 0.9424, 0.5309], ["In", 0.9127, 0.1734, 0.2696], ["O", 0.143, 0.8465, 0.6641], ["O", 0.7347, 0.7277, 0.4913], ["O", 0.8369, 0.511, 0.4779], ["Mg", 0.9936, 0.0319, 0.5676], ["O", 0.5604, 0.9528, 0.5735], ["In", 0.2164, 0.862, 0.8036], ["In", 0.0404, 0.3755, 0.3814], ["O", 0.0885, 0.0649, 0.632], ["In", 0.5689, 0.3415, 0.6073], ["In", 0.6541, 0.6882, 0.4139], ["O", 0.5787, 0.51, 0.6448], ["O", 0.5484, 0.2868, 0.3136], ["Mg", 0.1092, 0.6843, 0.6256], ["O", 0.9189, 0.3979, 0.8128], ["O", 0.3331, 0.9279, 0.2875], ["In", 0.5421, 0.0069, 0.8102], ["In", 0.3917, 0.7671, 0.7027], ["O", 0.5129, 0.6314, 0.8457], ["In", 0.5308, 0.1685, 0.7158], ["In", 0.3394, 0.7655, 0.2418], ["Mg", 0.459, 0.8121, 0.4421], ["In", 0.706, 0.086, 0.4195], ["O", 0.1443, 0.2108, 0.5364], ["In", 0.6228, 0.3746, 0.4642], ["O", 0.302, 0.5615, 0.2263], ["In", 0.9617, 0.6099, 0.4146], ["In", 0.3725, 0.681, 0.8099], ["O", 0.8002, 0.7946, 0.8139], ["O", 0.5061, 0.8857, 0.2018], ["Mg", 0.9507, 0.8797, 0.4676], ["O", 0.9557, 0.5546, 0.6711], ["O", 0.0328, 0.3766, 0.4862], ["O", 0.2142, 0.7158, 0.7537], ["O", 0.7512, 0.9871, 0.2688], ["O", 0.8943, 0.008, 0.5009], ["In", 0.5298, 0.0702, 0.5215], ["O", 0.8596, 0.737, 0.4043], ["In", 0.9357, 0.4298, 0.5353], ["O", 0.2716, 0.3801, 0.6427], ["H", 0.2497, 0.5188, 0.1971], ["H", 0.5869, 0.9299, 0.2221], ["H", 0.2768, 0.1118, 0.2145], ["H", 0.1273, 0.1959, 0.2259], ["H", 0.6051, 0.7071, 0.8456], ["H", 0.8269, 0.9725, 0.8942], ["H", 0.3101, 0.3361, 0.865], ["H", 0.0584, 0.3681, 0.9248]]}, "structure_after_r2scan": {"lattice_angstrom": [[11.424, 0.0, 0.0], [-5.712, 9.894, 0.0], [0.0, 0.0, 27.195]], "sites_fractional": [["W", 0.1685, 0.5849, 0.0586], ["Se", 0.8337, 0.2477, 0.9983], ["Se", 0.8352, 0.2495, 0.1212], ["W", 0.3365, 0.9183, 0.059], ["Se", 0.0017, 0.5841, 0.9974], ["Se", 0.0022, 0.5832, 0.1206], ["W", 0.1692, 0.084, 0.0595], ["Se", 0.8365, 0.7502, 0.9975], ["Se", 0.8363, 0.7506, 0.1205], ["W", 0.3388, 0.4181, 0.0594], ["Se", 0.0037, 0.0843, 0.9976], ["Se", 0.0021, 0.083, 0.121], ["W", 0.5034, 0.7503, 0.0592], ["Se", 0.171, 0.4167, 0.999], ["Se", 0.1693, 0.4176, 0.1194], ["W", 0.5031, 0.2504, 0.0589], ["Se", 0.1693, 0.9176, 0.9978], ["Se", 0.1693, 0.917, 0.1207], ["W", 0.6694, 0.5838, 0.059], ["Se", 0.3362, 0.2504, 0.9978], ["Se", 0.337, 0.2508, 0.1207], ["W", 0.8371, 0.9175, 0.0589], ["Se", 0.5036, 0.5842, 0.9974], ["Se", 0.5041, 0.5846, 0.121], ["W", 0.6681, 0.0826, 0.0597], ["Se", 0.3367, 0.7514, 0.9975], ["Se", 0.3353, 0.7506, 0.1196], ["W", 0.8363, 0.4166, 0.0591], ["Se", 0.5031, 0.0838, 0.9974], ["Se", 0.5022, 0.0844, 0.1207], ["W", 0.0028, 0.7502, 0.0592], ["Se", 0.6699, 0.4172, 0.9975], ["Se", 0.6696, 0.417, 0.1204], ["W", 0.0011, 0.2486, 0.0594], ["Se", 0.6696, 0.9173, 0.9976], ["Se", 0.6705, 0.9165, 0.1205], ["O", 0.8425, 0.0082, 0.7437], ["O", 0.0374, 0.4238, 0.6006], ["Mg", 0.0582, 0.5471, 0.8575], ["In", 0.3806, 0.7479, 0.5712], ["O", 0.4122, 0.751, 0.3079], ["In", 0.089, 0.1027, 0.3534], ["O", 0.6784, 0.1791, 0.8573], ["O", 0.9957, 0.399, 0.9068], ["O", 0.5554, 0.7253, 0.5654], ["O", 0.3265, 0.3438, 0.8303], ["In", 0.8231, 0.6494, 0.5353], ["O", 0.5838, 0.5875, 0.7426], ["Mg", 0.5758, 0.4888, 0.3206], ["O", 0.1281, 0.7284, 0.2339], ["In", 0.9913, 0.5654, 0.2796], ["O", 0.3269, 0.5761, 0.729], ["O", 0.3354, 0.0289, 0.4862], ["In", 0.1896, 0.3928, 0.774], ["O", 0.3882, 0.0553, 0.7729], ["O", 0.2746, 0.2967, 0.735], ["O", 0.8091, 0.7715, 0.6936], ["In", 0.1715, 0.8282, 0.5174], ["In", 0.236, 0.9847, 0.4196], ["In", 0.7382, 0.5626, 0.6957], ["Mg", 0.424, 0.4894, 0.6933], ["In", 0.4916, 0.5616, 0.5167], ["Mg", 0.1798, 0.4913, 0.6667], ["O", 0.8313, 0.5567, 0.7617], ["In", 0.6829, 0.8066, 0.7421], ["O", 0.6368, 0.2216, 0.4638], ["In", 0.6642, 0.9998, 0.6394], ["Mg", 0.6722, 0.7338, 0.6252], ["O", 0.7514, 0.3549, 0.5752], ["In", 0.1438, 0.9081, 0.2644], ["O", 0.0477, 0.7098, 0.8386], ["O", 0.5859, 0.4846, 0.4001], ["O", 0.4032, 0.324, 0.4723], ["O", 0.2815, 0.8646, 0.5806], ["In", 0.2329, 0.5506, 0.4692], ["O", 0.7986, 0.5545, 0.2935], ["O", 0.4359, 0.1765, 0.5682], ["O", 0.0845, 0.0626, 0.4273], ["In", 0.8843, 0.2399, 0.8577], ["In", 0.3658, 0.3632, 0.3993], ["O", 0.4588, 0.6382, 0.4486], ["O", 0.3665, 0.8656, 0.844], ["O", 0.6763, 0.3568, 0.6732], ["O", 0.4776, 0.9964, 0.674], ["In", 0.9582, 0.015, 0.8057], ["O", 0.6006, 0.9744, 0.4783], ["O", 0.3131, 0.755, 0.4951], ["O", 0.5792, 0.8058, 0.6721], ["O", 0.8364, 0.7297, 0.6015], ["O", 0.0972, 0.2759, 0.2279], ["In", 0.8572, 0.6757, 0.8248], ["O", 0.5284, 0.3195, 0.7765], ["In", 0.8594, 0.3737, 0.6418], ["In", 0.5305, 0.491, 0.8103], ["In", 0.0157, 0.5644, 0.7455], ["O", 0.7999, 0.9526, 0.5994], ["In", 0.4462, 0.0972, 0.3335], ["O", 0.0033, 0.9412, 0.3041], ["O", 0.8764, 0.3491, 0.2694], ["Mg", 0.1771, 0.3794, 0.5785], ["O", 0.5301, 0.8573, 0.7682], ["O", 0.0767, 0.81, 0.4495], ["In", 0.8634, 0.7447, 0.3256], ["In", 0.2498, 0.7383, 0.3496], ["O", 0.8096, 0.1829, 0.6644], ["O", 0.3672, 0.916, 0.3922], ["O", 0.1386, 0.5296, 0.3149], ["In", 0.3223, 0.012, 0.6322], ["In", 0.0338, 0.2115, 0.4677], ["In", 0.736, 0.3381, 0.3219], ["O", 0.0156, 0.6525, 0.5544], ["O", 0.659, 0.6984, 0.3275], ["O", 0.8906, 0.0619, 0.8757], ["O", 0.6297, 0.88, 0.3941], ["O", 0.9067, 0.1947, 0.4076], ["O", 0.2014, 0.5266, 0.8288], ["O", 0.146, 0.6037, 0.41], ["O", 0.0046, 0.224, 0.8], ["O", 0.1399, 0.0183, 0.8029], ["O", 0.8806, 0.4409, 0.3754], ["O", 0.3038, 0.5314, 0.5389], ["In", 0.7006, 0.9078, 0.5293], ["O", 0.6845, 0.186, 0.7589], ["In", 0.7095, 0.3528, 0.8101], ["Mg", 0.2289, 0.2233, 0.668], ["O", 0.0642, 0.2553, 0.3251], ["In", 0.2737, 0.1565, 0.5213], ["O", 0.6914, 0.5035, 0.8526], ["In", 0.2335, 0.4294, 0.283], ["O", 0.0585, 0.731, 0.3356], ["O", 0.3927, 0.2012, 0.6644], ["In", 0.9737, 0.8835, 0.6501], ["Mg", 0.3167, 0.1903, 0.7842], ["O", 0.3794, 0.4295, 0.326], ["In", 0.6199, 0.8632, 0.3182], ["O", 0.6121, 0.4807, 0.5357], ["In", 0.8705, 0.2002, 0.737], ["O", 0.6415, 0.1333, 0.3495], ["O", 0.039, 0.3991, 0.7196], ["O", 0.2962, 0.141, 0.3668], ["O", 0.27, 0.6767, 0.6396], ["O", 0.1944, 0.3742, 0.421], ["O", 0.1943, 0.0901, 0.2313], ["O", 0.084, 0.9585, 0.5292], ["In", 0.911, 0.1865, 0.2684], ["O", 0.1401, 0.8631, 0.6624], ["O", 0.744, 0.7524, 0.4891], ["O", 0.836, 0.5282, 0.4769], ["Mg", 0.9916, 0.0496, 0.5659], ["O", 0.5619, 0.9695, 0.5724], ["In", 0.2133, 0.8804, 0.8024], ["In", 0.0376, 0.3934, 0.3793], ["O", 0.0899, 0.0802, 0.6294], ["In", 0.57, 0.3589, 0.6064], ["In", 0.6534, 0.7035, 0.4129], ["O", 0.5769, 0.5256, 0.6438], ["O", 0.545, 0.3003, 0.3108], ["Mg", 0.1051, 0.6998, 0.6247], ["O", 0.9158, 0.4155, 0.8133], ["O", 0.3253, 0.935, 0.2892], ["In", 0.5394, 0.0256, 0.8098], ["In", 0.3903, 0.7863, 0.7013], ["O", 0.5075, 0.6491, 0.8435], ["In", 0.5281, 0.1865, 0.7152], ["In", 0.339, 0.7789, 0.2397], ["Mg", 0.4573, 0.8278, 0.4403], ["In", 0.7026, 0.1025, 0.4187], ["O", 0.1425, 0.2294, 0.5351], ["In", 0.6222, 0.3925, 0.4641], ["O", 0.3011, 0.5749, 0.2254], ["In", 0.959, 0.6272, 0.4127], ["In", 0.3677, 0.7004, 0.8085], ["O", 0.7963, 0.8123, 0.8129], ["O", 0.5076, 0.9142, 0.2038], ["Mg", 0.9485, 0.8995, 0.466], ["O", 0.953, 0.5718, 0.6712], ["O", 0.031, 0.3949, 0.4862], ["O", 0.2133, 0.735, 0.7524], ["O", 0.7493, 0.0, 0.2681], ["O", 0.892, 0.0302, 0.4999], ["In", 0.5259, 0.0853, 0.5211], ["O", 0.8571, 0.7502, 0.4014], ["In", 0.9306, 0.4464, 0.5344], ["O", 0.2692, 0.3975, 0.6412], ["H", 0.2501, 0.5305, 0.196], ["H", 0.5908, 0.9513, 0.2231], ["H", 0.2821, 0.1298, 0.2159], ["H", 0.1263, 0.208, 0.2248], ["H", 0.5998, 0.7247, 0.8442], ["H", 0.8154, 0.9884, 0.8925], ["H", 0.306, 0.3528, 0.8639], ["H", 0.065, 0.3908, 0.9242]]}, "definitions": "The barrier for holes is the channel's valence edge less the insulator's, and that for electrons is the insulator's conduction edge less the channel's. By our own rule, the glass's valence edge passes over one filled level for every 20 anions, which in oxides usually puts it 0.2 to 0.7 eV under the highest, and with nitrogen can put it further. Its conduction edge passes over up to as many empty levels that are spread over fewer than ten atoms.", "run_times": ["r²SCAN and HSE06 on the channel in our DFT code, 2 runs (3 to 12 atoms): 24 to 45 s each on 16 vCPUs (AMD EPYC, Intel Xeon).", "melt, quench and vibrations of the glass with PET-MAD, 6 runs (120 atoms): 2,416 to 3,695 s each on 4 vCPUs (AMD EPYC).", "r²SCAN relaxation of the glass in our DFT code, 6 runs (120 atoms): 203 to 522 s each on 16 vCPUs (AMD EPYC).", "levels of the glass in our DFT code, once with HSE06 and twice with dielectric-dependent PBE0, 6 runs (120 atoms): 329 to 524 s each on 16 vCPUs (AMD EPYC).", "melt and quench of the film with PET-MAD, 16 runs (156 atoms): 2,394 to 3,899 s each on 4 vCPUs (AMD EPYC).", "relaxation of the sheet on the film with PET-MAD and D3, 16 runs (192 atoms): 492 to 819 s each on 4 vCPUs (AMD EPYC).", "r²SCAN+rVV10 relaxation of the stack in our DFT code, 16 runs (192 atoms): 117 to 301 s each on 16 vCPUs (AMD EPYC, Intel Xeon)."]}